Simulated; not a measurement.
{"formula": "TiPd4Zn5", "space_group": "P4/mmm", "property": "plasma frequency and Fermi velocity", "method": {"name": "r²SCAN", "program": "The DFT code and BoltzTraP2 26.3.1", "known_error": "In our tests on 28 metals, its plasma frequencies missed the measured ones by 13% in the median and were mostly too high, most of all in the magnets Fe and FeSn, at 1.7 and 2.6 times the measured."}, "notes": ["BoltzTraP2 interpolated the bands from 506 irreducible k-points. The sums over the Fermi surface are at 300 K, without spin–orbit coupling. The plasma frequency is Drude's, unscreened. All electrons are taken to have one mean free path λ, which isn't calculated. Correlations that make electrons heavier are left out.", "These are the figures of the magnetic order that is given, and can change much with that order.", "The remaining notes are on the crystal's structure and ground state.", "r²SCAN can give a metal moments that are too large, or that the real one lacks, and can choose the wrong order."], "caution": "The crystal's structure or ground state is in some doubt; see the notes after the results.", "structure": {"cell": {"a": 3.057, "c": 15.241}, "sites": [["Ti", "1a", 0, 0, 0], ["Pd", "2g", 0, 0, 0.2077], ["Pd", "2g", 0, 0, 0.4026], ["Zn", "1d", 0.5, 0.5, 0.5], ["Zn", "2h", 0.5, 0.5, 0.1117], ["Zn", "2h", 0.5, 0.5, 0.3043]], "relaxed_in": "r²SCAN", "starting_structure": "a calculated one from the Alexandria database"}, "values": {"plasma_frequency_eV": 4.33, "rms_fermi_velocity_1e5_m_per_s": 5.04, "resistivity_times_mean_free_path_1e-16_ohm_m2": 14.0, "lowest_plasma_frequency_eV": 2.17, "highest_plasma_frequency_eV": 5.08, "resistivity_times_mean_free_path_along_best_axis_1e-16_ohm_m2": 10.3, "resistivity_times_mean_free_path_along_worst_axis_1e-16_ohm_m2": 50.8}, "ground_state": {"method": "r²SCAN", "program": "dft", "energy_above_hull_meV_per_atom": 34, "magnetic_order": "antiferromagnetic", "kind_of_order_is_decided_in_this_method": false}, "notes_on_the_results": {"notes": ["The plasma frequency is 5.08 eV in the ab plane and 2.17 along c, with a root mean square of 4.33. On their own k-mesh, these sums have 0.40 states per eV and atom at the Fermi level.", "The resistivity times λ is 10.3 × 10⁻¹⁶ Ω m² in the ab plane and 50.8 along c, with a harmonic mean of 14.0.", "The remaining notes are on the crystal's structure and ground state.", "Started from a learned potential's guess instead, DFT relaxes the crystal into another form, with space group P4/mmm and 14.25 Å³ per atom, which is 3 meV per atom lower.", "The magnetic order is undecided, since the lowest states are too close to rank with confidence."]}, "run_times": {"this_property": ["r²SCAN single point with band energies, 8 runs (20 atoms, 338 k-points, spin-polarised): from 28 s (bands at 108 k-points) to 2.9 min (bands at 320 k-points) on 16 vCPUs, summing to 11 min.", "BoltzTraP2, band interpolation and Boltzmann transport, 4 runs (20 atoms): from 6 s (30 bands, 42 irreducible k-points) to 14 s (32 bands, 506 irreducible k-points) on 4 vCPUs (Intel Xeon), summing to 40 s.", "Together these used 2.9 vCPU-hours."]}}